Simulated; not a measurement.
{"formula": "Zn3MnSe4", "space_group": "P-43m", "property": "altermagnetism and spin splitting", "method": {"name": "r²SCAN", "program": "dft", "known_error": "Its classing of a given order agreed with a second analysis for all 137 antiferromagnets in our tests, so it is as sure as the calculated order and structure."}, "notes": ["The remaining notes are on the crystal's structure and ground state.", "r²SCAN can choose the wrong magnetic order, or give one to a crystal that really has none."], "caution": "The crystal's structure or ground state is in some doubt; see the notes after the results.", "values": {"is_altermagnet": false, "largest_spin_moment_within_a_sphere_μB": 4.28}, "structure": {"cell": {"a": 5.719}, "sites": [["Zn", "3c", 0, 0.5, 0.5], ["Mn", "1a", 0, 0, 0], ["Se", "4e", 0.2545, 0.2545, 0.2545]], "relaxed_in": "r²SCAN", "starting_structure": "a calculated one, made by putting other elements into a structure from the Materials Project or the Crystallography Open Database and relaxing it with the learned potential PET-OMat"}, "ground_state": {"method": "r²SCAN", "program": "dft", "energy_above_hull_meV_per_atom": 13, "magnetic_order": "antiferromagnetic"}, "notes_on_the_results": {"notes": ["In the calculated order, spins are opposed in 2/3 of the Mn–Mn pairs at 5.72 Å and in 2/3 at 8.09 Å. The real crystal's pattern can be another.", "It isn't an altermagnet, since a translation takes one spin's atoms to the other's, which makes the two spins' bands the same at every k-point. None of the orders that were searched is one.", "The remaining notes are on the crystal's structure and ground state.", "Without a U, the gap in r²SCAN of a compound with moments on an open d shell can be several times too narrow."]}}